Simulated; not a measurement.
{"formula": "Bi5O7(NO3)", "space_group": "P2_1/c", "property": "point defect", "of": {"defect": "La on Bi's site", "site": ["Bi", "4e", 0.3476, 0.6879, 0.905]}, "method": {"name": "HSE06 supercell at one k-point, with the atoms held where r²SCAN left them after a search in PBEsol, and corrected for its size", "program": "VASP 6.6.1, with our DFT code for the band gap and the permittivities, and pydefect 0.10.1 for the correction"}, "notes": ["Where La has a partly filled d or f shell, its levels are less sure, since its structures and spins come from semilocal functionals, and a hybrid too can misplace such a shell.", "An electron that might trap itself beside it wasn't sought. Only the nearest neighbours are listed, so longer bonds may be left out.", "In such a compound of Bi, HSE06's gap may be too wide as well as too narrow, and the levels' depths err with it."], "caution": "Some of these results are doubtful; see the notes after them.", "values": {"host_band_gap_eV": 3.91, "stable_charges": null, "transition_levels": [{"charges": "+1/0", "above_valence_band_eV": null, "below_conduction_band_eV": null}]}, "structure": {"cell": {"a": 8.644, "b": 23.362, "c": 5.559, "beta": 108.34}, "sites": [["Bi", "4e", 0.0013, 0.2014, 0.1984], ["Bi", "4e", 0.3018, 0.5613, 0.4132], ["Bi", "4e", 0.3476, 0.6879, 0.905], ["Bi", "4e", 0.3478, 0.189, 0.8778], ["Bi", "4e", 0.3622, 0.0615, 0.4013], ["N", "4e", 0.0035, 0.0741, 0.6867], ["O", "4e", 0.0692, 0.6105, 0.9789], ["O", "4e", 0.0685, 0.5302, 0.7821], ["O", "4e", 0.145, 0.7453, 0.6602], ["O", "4e", 0.1496, 0.083, 0.8171], ["O", "4e", 0.1596, 0.234, 0.6006], ["O", "4e", 0.2525, 0.641, 0.529], ["O", "4e", 0.3986, 0.1455, 0.5705], ["O", "4e", 0.4579, 0.5291, 0.7729], ["O", "4e", 0.4805, 0.7427, 0.7164], ["O", "4e", 0.4877, 0.5968, 0.2937]], "relaxed_in": "r²SCAN", "starting_structure": "a measured one from the Crystallography Open Database"}, "ground_state": {"method": "r²SCAN", "program": "our DFT code", "energy_above_hull_meV_per_atom": 0, "magnetic_order": "none"}, "notes_on_the_results": {"notes": ["Charges from +2 to −2 were calculated, in a supercell of 128 atoms whose images lie 8.7 Å apart. There, at one mean-value k-point, away from Γ, VASP relaxed 19 defect structures with PBEsol, and then, with r²SCAN, the best at each charge that the defect held. A relaxation stops, often at its first step in the second functional, once it is predicted to gain under 4 meV more in the first or 8 meV in the second, and that gain is counted. One that runs out of steps may have up to 50 meV left. The size correction (after Kumagai and Oba) uses a static permittivity of 18 to 24 by axis. Of three sites it is on the one that is lowest at a charge of 0, by 0.17 and 0.61 eV in PBEsol. Its other charges were started only there, and on another site its levels may differ. Of the five sites that Bi has, only three were calculated.", "VASP then ran HSE06 on four of the defect's structures and on the perfect cell, with the atoms held. Those are the states that were stable in r²SCAN or might become so, with any other spin that lay lowest in PBEsol but that neither of the two could hold, and the hybrid hasn't tested any other charge. The valence-band top is the perfect cell's highest level, moved by r²SCAN's step from its k-point to the true top, and the gap of 3.9 eV is HSE06's by our DFT code. These values leave out spin–orbit coupling, which narrows the ground state's gap by 0.06 eV.", "The study in r²SCAN has these doubts. A hole traps itself beside it by 0.77 eV, and in the perfect crystal by 0.62 eV, so the defect hardly binds it, and the energy and levels at a charge of +1 aren't counted. The hybrid ran only on its structures, so a level beside a charge of +1 isn't settled here either.", "As the Fermi level rises through the gap, the defect's charge seems to go from +1 to 0. (+1/0) isn't settled, and came out 0.59 eV above the valence-band top and 3.33 eV below the conduction-band bottom. No negative state was found to be stable in the gap.", "Counting from the valence-band top, the study from r²SCAN's energies, in the same gap, has (+1/0) at 0.76 eV. That study's energy at a charge of +1 isn't plain r²SCAN's, whose self-interaction tends to spread a carrier. The trapped hole's energy is taken from its orbital, as calculated in the same structure without that carrier. Not all of that study's levels are settled.", "At a charge of 0, it has 8 O at 2.37 to 2.77 Å, where Bi had 5 O at 2.19 to 2.38 Å. At a charge of +1, with one unpaired electron and 75% of the atoms' spin on three O and one Bi, it has 8 O at 2.38 to 2.73 Å, where Bi had 5 O at 2.19 to 2.38 Å.", "With self-interaction taken out, the study in r²SCAN traps a hole 0.76 eV from the valence-band top, at a charge of +1. Methods can differ by half an eV or more on such a carrier, even on one structure.", "The remaining notes are on the crystal's structure and ground state.", "Without spin–orbit coupling, a wide gap in r²SCAN of an oxide of Bi is typically within about 10% of the measured edge of absorption."], "on_the_method": {"known_error": "This sort of defect wasn't checked systematically, but donors' levels deeper than 0.1 eV were 0.3 eV from measured ones on average, and anion vacancies' 0.5 eV."}}, "run_times": {"this_property": ["Our DFT code, r²SCAN single point, 2 runs (64 atoms): 11 s (12 k-points) and 36 s (40 k-points) on 16 vCPUs (AMD EPYC).", "Our DFT code, HSE06 single point with band energies (64 atoms, 6 k-points, bands at 1 k-point): 5.1 min on 32 vCPUs (AMD EPYC).", "Our DFT code, r²SCAN single point with band energies (64 atoms, 20 k-points, bands at 4 k-points): 26 s on 16 vCPUs (AMD EPYC).", "Our DFT code, r²SCAN DFPT Γ-point phonons, permittivity and Born charges with their ground state (64 atoms, 12 k-points, further k-points of its own for the field's response): 8.8 min on 16 vCPUs (AMD EPYC).", "Our DFT code, r²SCAN DFPT Γ-point phonons with their ground state (64 atoms, 40 k-points): 58 min on 16 vCPUs (AMD EPYC).", "pydefect, finite-size charge corrections, 25 runs: 2 to 11 s each on 4 vCPUs, summing to 93 s.", "Its runs, timed or not, include those on the perfect crystal, and the semilocal search for the defect's structures."]}}